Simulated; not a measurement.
{"formula": "La4MgZn5", "space_group": "P4/mmm", "property": "magnetic moments under pressure", "method": {"name": "r²SCAN, from cells of slightly less and more volume with the shape and atoms relaxed, at 0 K", "program": "dft", "known_error": "In our tests of r²SCAN on three strongly magnetic metals, the net moment's fall with pressure was within 12% of the measured one in two of them, but three times too small in YFe₂, and in 29 crystals whose d ln m/d ln V was 1 or more, another meta-GGA found no magnetic order in half, and typically differed by a factor of two in the rest."}, "caution": "The crystal's structure or ground state is in some doubt; see the notes after the results.", "values": {"log_moment_slope_with_log_volume": 3.76, "hydrostatic_bulk_modulus_GPa": 48.5}, "structure": {"cell": {"a": 3.67, "c": 18.385}, "sites": [["La", "2g", 0, 0, 0.1888], ["La", "2g", 0, 0, 0.395], ["Mg", "1a", 0, 0, 0], ["Zn", "1d", 0.5, 0.5, 0.5], ["Zn", "2h", 0.5, 0.5, 0.078], ["Zn", "2h", 0.5, 0.5, 0.2924]], "relaxed_in": "r²SCAN", "starting_structure": "a calculated one from the Alexandria database"}, "ground_state": {"method": "r²SCAN", "program": "dft", "energy_above_hull_meV_per_atom": 71, "magnetic_order": "ferrimagnetic", "kind_of_order_is_decided_in_this_method": false}, "notes_on_the_results": {"notes": ["With 2% less and more volume (steps of 0.02 in ln V), and the shape and atoms relaxed, in the same magnetic order, the pressure changes by +1.01 and −0.93 GPa, which is a bulk modulus of 48.5 GPa. Each 1% of volume changes a by 0.37% and c by 0.25%.", "The integral of the spin density's size, which is 0.06 μB per atom, changes by −8.01% when squeezed and by +7.05% when stretched, so d ln m/d ln V is 3.76. The net moment changes by +0.027 and −0.023 μB per formula unit.", "The remaining notes are on the crystal's structure and ground state.", "The magnetic order is undecided, since the lowest states are too close to rank with confidence. DFT often gives a metal weak moments that the real one lacks, so this one's may not be real."]}, "run_times": {"this_property": ["r²SCAN relaxation in a fixed cell, 5 runs (10 atoms, 392 k-points, spin-polarised): from 33 s (1 step) to 96 s (3 steps) on 16 vCPUs (Intel Xeon), summing to 5.7 min."]}}